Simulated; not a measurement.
{"formula": "WSeS", "space_group": "P-3m1", "property": "relaxed structure and formation energy", "method": {"name": "r²SCAN+rVV10", "program": "our DFT code", "known_error": "On layered crystals in our tests, it missed measured formation enthalpies by 0.08 eV per atom and volumes by 1.9% on average. Its competing phases and elements may have used one too. Put on one zero, their energies agreed within 0.13 meV per atom in nine of ten, but about one magnetic run in fifty ended in another state."}, "notes": ["The values with spin–orbit coupling rest on a further run, with no atom moved. All the others leave it out. In our tests on six compounds, our DFT code and VASP differed by 0.01 eV per atom on average in the coupling's effect on the formation energy.", "The hull is built from a list of measured and predicted phases of these elements, in the same method. Most of those were relaxed by a learned potential and then loosely by DFT, which in a few left the potential's cell as it was.", "In our tests the cohesive energies of 22 transition metals missed by 0.4 eV per atom on average, and a compound carries its elements' errors in proportion.", "A label such as W1 counts that element's sites, in the structure's order.", "The formation energy is relative to bcc W, trigonal Se and orthorhombic S₈.", "With spin–orbit coupling a gap in r²SCAN+rVV10 is usually too narrow, so it needn't be nearer the real one than the gap without."], "caution": "Some of these results are doubtful; see the notes after them.", "structure": {"cell": {"a": 3.232, "c": 25.659}, "sites": [["W", "2d", "1/3", "2/3", 0.1207], ["W", "2d", "1/3", "2/3", 0.6293], ["Se", "2d", "1/3", "2/3", 0.3048], ["Se", "2d", "1/3", "2/3", 0.4365], ["S", "2d", "1/3", "2/3", 0.8191], ["S", "2d", "1/3", "2/3", 0.9393]], "relaxed_in": "r²SCAN+rVV10", "before_relaxation": {"source": "a calculated one from the Alexandria database", "space_group": "P-3m1", "cell": {"a": 3.254, "c": 29.02}, "sites": [["W", "2d", "1/3", "2/3", 0.1234], ["W", "2d", "1/3", "2/3", 0.6286], ["Se", "2d", "1/3", "2/3", 0.3125], ["Se", "2d", "1/3", "2/3", 0.4303], ["S", "2d", "1/3", "2/3", 0.8232], ["S", "2d", "1/3", "2/3", 0.9301]]}}, "values": {"formation_energy_eV_per_atom": -0.752, "energy_above_hull_meV_per_atom": 13, "cohesive_energy_eV_per_atom": 5.48, "band_gap_eV": 0.85, "gap_is_direct": false, "least_direct_gap_eV": 0.94, "density_g_per_cm3": 8.44, "volume_Å3_per_atom": 19.35, "magnetic_order": "none", "formation_energy_with_spin_orbit_eV_per_atom": -0.728, "band_gap_with_spin_orbit_eV": 0.74, "least_direct_gap_with_spin_orbit_eV": 0.74, "dimensions_of_bonding": 2, "is_polar": false, "nearest_neighbours_Å": {"W–S": 2.42, "W–Se": 2.52}, "neighbours": {"W1": "6 S at 2.42 Å and 6 W at 3.23 Å [WS₆ trigonal prism]", "W2": "6 Se at 2.52 Å and 6 W at 3.23 Å [WSe₆ trigonal prism]", "Se1": "3 W at 2.52 Å", "Se2": "3 W at 2.52 Å", "S1": "3 W at 2.42 Å", "S2": "3 W at 2.42 Å"}, "lowest_mixture_of_other_formulas": [{"formula": "WS2", "space_group": "P6_3/mmc", "share_of_atoms": 0.5, "formation_energy_eV_per_atom": -0.916, "structure_is_from": "the Materials Project"}, {"formula": "WSe2", "space_group": "P6_3/mmc", "share_of_atoms": 0.5, "formation_energy_eV_per_atom": -0.614, "structure_is_from": "the Materials Project"}], "energy_above_that_mixture_meV_per_atom": 13}, "measured": ["Measured on WSSe (P3m1): optical gap 1.84 eV (film, 1 layer, photoluminescence band centre).", "Measured on WSeS (alloy, P63/mmc): optical gap 1.77 eV (1 layer, micro-photoluminescence peak).", "Measured on WSeS (P3m1): optical gap 1.9 eV (film, 1 layer, 0 K, photoluminescence)."], "notes_on_the_results": {"notes": ["DFT reaches this structure both by itself and after a learned potential has taken the relaxation's first steps. No distortion of lower symmetry was looked for, except any that an order of spins or orbitals brings, so the crystal may be unstable against one.", "Through its 6 S, W1 shares edges with 6 W. Through its 6 Se, W2 shares edges with 6 W.", "The strongest bonds, judged by their lengths, form layers, and the shortest contact between those is S–S at 3.63 Å.", "No moments survive from a start with parallel spins.", "The band gap is indirect, from Γ to K. The least direct gap lies at K.", "At its size, the gap in r²SCAN+rVV10 is typically 20 to 40% too narrow, by our tests, and can be under half the real one."]}, "run_times": {"relaxation_and_ground_state": ["The learned potential PET-MAD, first guess at the structure, which DFT may not use (12 atoms): 13 s on 4 vCPUs (AMD EPYC).", "Our DFT code, r²SCAN+rVV10 single point, 3 runs (12 atoms): from 6 s (64 k-points) to 9 s (49 k-points, spin-polarised) on 4 vCPUs (AMD EPYC), summing to 24 s.", "Our DFT code, r²SCAN+rVV10 relaxation, 3 runs (12 atoms): from 11 s (36 k-points, 6 steps) to 12 s (49 k-points, 7 steps) on 4 vCPUs (AMD EPYC), summing to 34 s.", "Our DFT code, r²SCAN+rVV10 relaxation (12 atoms, 225 k-points, 2 steps): 8 s on 16 vCPUs (AMD EPYC).", "Our DFT code, r²SCAN+rVV10 single point with band energies (12 atoms, 144 k-points, bands at 122 k-points): 8 s on 16 vCPUs (AMD EPYC).", "Our DFT code, r²SCAN+rVV10 single point with band energies (12 atoms, 144 k-points, bands at 22 k-points): 12 s on 4 vCPUs (AMD EPYC).", "Our DFT code, r²SCAN+rVV10+SOC single point with band energies, 2 runs (12 atoms, 64 k-points): 8 s (with a search for the band edges over many further k-points) and 9 s (bands at 9 k-points) on 16 vCPUs (AMD EPYC).", "Together these used 14 vCPU-minutes."]}}